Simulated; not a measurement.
{"formula": "Cu2HgGeSe2S2", "space_group": "C2", "property": "surface energy and work function", "of": {"face": "(1 0 0)", "termination": "half a plane of Cu, with Se at 1.19 Å beneath it as cut"}, "method": {"name": "r²SCAN on a slab", "program": "dft", "known_error": "In our r²SCAN tests, work functions were 0.2 eV too low on average and up to 0.7 (37 faces of 16 crystals), and five elements' mean surface energies within 21% of measurement; compounds' are untested."}, "notes": ["The surface stress is rough: in our test on one face of a metal, it went from 0.8 to 1.9 N/m with the mesh and the thickness.", "The cut leaves half of one plane on each side, and a face that ends in a whole plane can have very different values.", "The cut breaks 6.3 Cu–S (2.27 Å) and 6.3 Cu–Se (2.44 Å) bonds per nm², for the two new faces together.", "The slab is bare and stoichiometric. A learned potential (PET-OMat) chose its cut and starting positions, from which r²SCAN relaxed it. A reconstruction may have been missed, and no other thickness was tried.", "The values leave out spin–orbit coupling.", "The remaining notes are on the crystal's structure and ground state.", "The ground state's two gaps alone don't show whether spin–orbit coupling has inverted the bands.", "r²SCAN puts Cu's and Ag's filled d levels too high, so such a compound's gap is typically 0.6 to 1.1 eV too narrow, and can close."], "caution": "Some of these results are doubtful; see the notes after them.", "structure": {"cell": {"a": 12.11, "b": 5.64, "c": 5.656, "beta": 117.1}, "sites": [["Cu", "4c", 0.2505, 0, 0.2803], ["Hg", "2a", 0, 0.5024, 0], ["Ge", "2b", 0, 0.0176, 0.5], ["Se", "4c", 0.1398, 0.7805, 0.8652], ["S", "4c", 0.1323, 0.234, 0.4036]], "relaxed_in": "r²SCAN", "starting_structure": "a calculated one from the Open Quantum Materials Database", "slab": {"atoms": 24, "thickness_A": 16.2, "surface_cell": {"a": 5.64, "b": 5.66, "gamma": 90.0}}}, "values": {"surface_energy_J_per_m2": 0.33, "work_function_eV": null, "tensile_surface_stress_averaged_over_directions_N_per_m": 0.0, "outer_atoms_move_out_from_slab_middle_A": {"Cu": -1.1}}, "ground_state": {"method": "r²SCAN", "program": "dft", "energy_above_hull_meV_per_atom": 19, "magnetic_order": "none"}, "notes_on_the_results": {"notes": ["The crystal has next to no gap, but the slab has one of 0.58 eV, and its Fermi level is taken at the middle of that. So its levels are unreliable, and aren't given as values.", "Relaxing moves Cu atoms by up to 1.1 Å, so the values are of a face that has rearranged, and may no longer end as it was cut.", "The atoms of so soft a crystal can stay where the learned potential left them, with forces under the limit, so the outer atoms' moves are unsure."]}, "run_times": {"this_property": ["The learned potential PET-OMat, first guess at the structure, which DFT may not use (8 atoms): 11 s on 4 vCPUs (AMD EPYC).", "The learned potential PET-OMat, screening and relaxations of candidate slabs, 3 runs (at most 112 atoms): from 50 s (1 face) to 5.6 min (15 faces) on 16 vCPUs, summing to 7.5 min.", "r²SCAN relaxation in a fixed cell, 6 runs (cell with vacuum): from 1.7 min (48 atoms, 24 k-points, 7 steps) to 4.7 min (48 atoms, 24 k-points, 5 steps) on 16 vCPUs, summing to 19 min.", "r²SCAN single point, 12 runs: from 50 s (24 atoms, 90 k-points, cell with vacuum) to 6.2 min (48 atoms, 54 k-points, cell with vacuum) on 16 vCPUs, summing to 29 min.", "r²SCAN single point with band energies, 4 runs (cell with vacuum): from 47 s (24 atoms, 100 k-points, bands at 28 k-points) to 2.0 min (48 atoms, 54 k-points, bands at 17 k-points) on 16 vCPUs (AMD EPYC), summing to 6.6 min.", "Together these used 17 vCPU-hours.", "These runs were for 6 cuts of its faces together."]}}